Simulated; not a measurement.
{"formula": "Fe2SbS3", "space_group": "Pm", "property": "electric field gradients and quadrupole couplings", "method": {"name": "r²SCAN", "program": "dft", "known_error": "In our tests on 74 crystals, none a known magnet or with a U, 83 quadrupole couplings lay typically 10% from the measured ones, but small ones can be far off, and in four salts with nearly degenerate d orbitals Fe's Mössbauer splittings were mostly 1.6 to 3 times too large."}, "notes": ["The gradients are for atoms at rest. Vzz is the tensor's principal value of largest size. A coupling is the size of eQVzz/h, for the isotope's tabulated quadrupole moment Q (Stone, IAEA, INDC(NDS)-0833, 2021). A site's number counts its element's sites in the structure's order.", "Spin–orbit coupling is left out, which can move the gradients at and beside Sb. In our tests it moved some heavy elements' by next to nothing, and Bi's in Bi₂Se₃ by over half.", "The gradients are those of the magnetic state, whose order, uneven filling of the orbitals or slight distortion can give a site a gradient or an asymmetry that the structure's symmetry forbids. Where it makes a site's atoms differ, the largest is given. An NQR line leaves out the hyperfine field of that order, which would split it.", "The remaining notes are on the crystal's structure and ground state.", "Without a U, r²SCAN can turn an insulating sulfide or selenide with moments into a metal, as r²SCAN did GaV₄S₈ in our tests, though most such metals had no gap in HSE06 either.", "r²SCAN can give a metal moments that are too large, or that the real one lacks, and can choose the wrong order."], "caution": "Some of these results are doubtful; see the notes after them.", "structure": {"cell": {"a": 4.976, "b": 3.368, "c": 5.758, "beta": 96.04}, "sites": [["Fe", "1a", 0, 0, 0], ["Fe", "1b", 0.4584, 0.5, 0.5345], ["Sb", "1a", 0.7802, 0, 0.3724], ["S", "1a", 0.1931, 0, 0.661], ["S", "1b", 0.2474, 0.5, 0.1655], ["S", "1b", 0.7223, 0.5, 0.8699]], "relaxed_in": "r²SCAN", "starting_structure": "a calculated one from the Open Quantum Materials Database"}, "values": {"sites": {"Fe1": {"Vzz_1e21_V_per_m2": 5.36, "asymmetry": 0.05}, "Fe2": {"Vzz_1e21_V_per_m2": -7.79, "asymmetry": 0.46}, "Sb": {"Vzz_1e21_V_per_m2": -29.8, "asymmetry": 0.9, "Vzz_axis": "towards a neighbouring Fe", "isotope": "121Sb", "quadrupole_coupling_size_MHz": 391, "highest_NQR_line_MHz": 105}, "S1": {"Vzz_1e21_V_per_m2": 4.78, "asymmetry": 0.29, "isotope": "33S", "quadrupole_coupling_size_MHz": 8.03, "highest_NQR_line_MHz": 4.07}, "S2": {"Vzz_1e21_V_per_m2": 3.67, "asymmetry": 0.09, "isotope": "33S", "quadrupole_coupling_size_MHz": 6.16, "highest_NQR_line_MHz": 3.09}, "S3": {"Vzz_1e21_V_per_m2": 3.32, "asymmetry": 0.05, "isotope": "33S", "quadrupole_coupling_size_MHz": 5.57, "highest_NQR_line_MHz": 2.79}}}, "ground_state": {"method": "r²SCAN", "program": "dft", "energy_above_hull_meV_per_atom": 146, "magnetic_order": "antiferromagnetic"}, "notes_on_the_results": {"notes": ["By Löwdin's projections, Sb's p orbital along the axis of Vzz holds 1.18 electrons, and the two across it 0.92 each on average. These counts move charge from anions to cations, so they compare only between sites with like neighbours, and to about 0.03 electron. In our tests such counts followed large changes of a gradient, but not always those of about 10%.", "At Fe1, Fe2, S1, S2 and S3, a coarser mesh of k-points may change the gradient by up to a quarter, or by 0.04 × 10²¹ V/m² where it is small.", "Where the asymmetry is near 1, Vzz's sign and axis say little."]}, "run_times": {"this_property": ["r²SCAN single point with electric field gradients, 2 runs (12 atoms, spin-polarised): 54 s (448 k-points) and 93 s (936 k-points) on 16 vCPUs (Intel Xeon).", "r²SCAN single point (12 atoms, 448 k-points, spin-polarised): 67 s on 16 vCPUs (Intel Xeon).", "Together these used 57 vCPU-minutes."]}}